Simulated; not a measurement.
{"step": "C–H → bare C + H in a nearby bond, in a cell of charge +1", "site": "a dangling bond on C, backed by three Si", "place": "0.8 Å into the 4H-SiC from interface 2, the C face, (000-1), of 4H-SiC under SiO₂", "stack": "SiO₂ on the polar faces of 4H-SiC", "series": ["H that leaves one passivated site, to end in a nearby bond (at H184, a dangling bond on C, backed by three Si) in a stack of SiO₂ on the polar faces of 4H-SiC, by the charge", "the step X–H → bare X + H in a nearby bond, in a cell of charge +1 (X is the site's own atom), at the dangling bonds in a stack of SiO₂ on the polar faces of 4H-SiC"], "model": "The clean cell has 282 atoms and is 11.1 × 11.1 Å in the plane. It repeats 15 Å of 4H-SiC and 11 Å of amorphous SiO₂, with no vacuum. In the plane the 4H-SiC has r²SCAN's lattice constant (a = 3.078 Å). The film is one small, fully bonded network of about 2.2 g/cm³, which stands in for the glass. Interface 1 has 11 Si–O bonds to the film, with one C adatom on three Si. Interface 2 has eight C–Si and three C–O bonds to the film. The cell is one of 48 networks that were annealed by switching bonds under a model of springs, with eight H atoms on chosen sorts of site. The learned potential PET-MAD relaxed the lowest, and r²SCAN chose among eight for a low energy, a clean gap, a small field in the channel and a usual density. The cell was aged until 47 anneals and pushes with PET-MAD proposed nothing that r²SCAN put 0.01 eV lower. r²SCAN then relaxed its atoms and its period. A real interface has many local structures, and this is only one.", "method": "Plane-wave PAW DFT in our DFT code, with waves that fade out about a cutoff of 510 eV and end at 561, the one k-point (¼, ¼, ¼) and 0.01 eV of Gaussian smearing. A model of springs sketched routes for this step, with its possible partners and the sides from which they meet. A learned potential followed those, and proposed 4 routes. The meta-GGA r²SCAN took a single point at each one's top, and relaxed the ends of each, with all atoms free in a fixed lattice. It ran a climbing-image nudged elastic band of five inner images on 2 of them, and the one with about the lowest top is given, with a preference for the named bonds and for low ends. The screened hybrid HSE06 then relaxed that route's ends and band again. The values in the double range-separated hybrid HISS are single points on HSE06's structures. A charge's periodic images are removed by this study's own solution of Komsa and Pasquarello's model for layered dielectrics. A band edge is the bulk's in the same functional, lined up by the potential in its layer. Every functional's start, top and end were solved with a search for lower electronic states. This is one step at one site of one model, and another mechanism can be lower. The energies have no vibrations, tunnelling or temperature.", "known_errors": "Against 10 measured activation energies of H₂'s reaction with dangling bonds and of the H's loss, with zero-point terms, HSE06 was 0.35 eV off on average (16% of their size). That missed our marks, but beat predicting no change between like cases. The others' mean misses were: HISS 0.36 eV (17%), r²SCAN 0.39 eV (18%). At the Si and Ge of a channel, its barriers counted from H₂ in the gas were on average 0.33 eV too low (21%), and its energies to free an H atom 0.48 eV too high (18%). Some of the measured barriers count from H₂ dissolved in the oxide, which could move that first error by 0.1 eV (6%) either way. Those are all in Si, SiGe, SiC or SiO₂, and no other material's, passivant's or step's energy was checked. This stack's HSE06 barrier for holes from 4H-SiC into amorphous SiO₂, at its (0001) face, is 0.64 eV (23%) under the median of 4 laboratories' measurements, which span 1.1 eV. This stack's HSE06 barrier for electrons from the valence edge of 4H-SiC into amorphous SiO₂, at its (0001) face, is 0.72 eV (12%) under one laboratory's measurement. In 162 cases drawn at random, a wider search from another seed found a top over 0.1 eV lower in r²SCAN for 11, by up to 1.05 eV (65% of its barrier). In 124 cases, VASP's r²SCAN barrier on the same structures differed by 0.01 eV on average (0.9%).", "notes": ["In r²SCAN another route's end, with the products placed otherwise, lies 0.16 eV under this one's, so the barrier from there is that much higher.", "In HSE06, HISS and r²SCAN the start has a hole in the stack's own bands, or on atoms further from the site. Its energy then may depend on this thin cell, so no barrier or reaction energy uses it."], "conventions": "The reaction energy is the end's less the start's. Each is this route's own local minimum, with the reactants or the products side by side, and their lowest form can lie well under it. Atoms keep their numbers in the clean stack, but for added ones and the site's own H, which follow those, and z runs across the layers. Each near atom is given in one periodic image, so a bond may cross the cell's edge. An IAO charge is an atom's charge in our DFT code's intrinsic atomic orbitals. This thin cell's gap is wider than the bulk's, so it can hold a carrier on atoms that it would leave in a thick layer.", "bonds_in_HSE06": {"broken": ["C9–H283", "C14–Si28"], "formed": ["C14–H283", "Si28–H283"]}, "reverse_barrier_eV": {"HSE06": 0.64, "HISS": 0.79, "r²SCAN": 0.58}, "eV over the neutral passivated site alone and a hole at the valence edge of 4H-SiC": {"top": {"HSE06": 3.08, "HISS": 3.01, "r²SCAN": 3.34}, "end": {"HSE06": 2.44, "HISS": 2.22, "r²SCAN": 2.75}}, "paths": {"HSE06": {"distance_along_it_angstrom": [0.0, 0.45, 1.03, 1.53, 1.99, 2.53, 3.06], "uncorrected_energy_eV": [0.0, 0.19, 1.17, 2.21, 2.95, 2.36, 2.31], "lengths_angstrom": {"C9–H283": [1.09, 1.09, 1.1, 1.13, 1.48, 2.05, 2.41], "C14–Si25": [1.9, 1.9, 1.91, 1.91, 1.97, 2.08, 1.94], "C14–Si28": [1.92, 1.92, 1.93, 1.94, 1.96, 2.03, 2.33], "C14–H283": [3.25, 2.9, 2.39, 2.0, 1.5, 1.12, 1.12], "Si25–H283": [2.43, 2.27, 1.99, 1.79, 1.65, 1.79, 2.06], "Si28–H283": [3.91, 3.53, 2.99, 2.6, 2.3, 1.98, 1.71]}}, "r²SCAN": {"distance_along_it_angstrom": [0.0, 0.64, 1.34, 1.92, 2.3, 2.73, 3.11], "uncorrected_energy_eV": [0.0, 0.41, 2.02, 3.18, 2.75, 2.63, 2.6], "lengths_angstrom": {"C9–H283": [1.1, 1.09, 1.11, 1.5, 1.91, 2.22, 2.47], "C14–Si25": [1.9, 1.9, 1.92, 1.98, 2.06, 1.99, 1.93], "C14–Si28": [1.92, 1.92, 1.93, 1.96, 1.98, 2.14, 2.38], "C14–H283": [3.25, 2.72, 2.1, 1.5, 1.16, 1.12, 1.12], "Si25–H283": [2.43, 2.18, 1.82, 1.64, 1.72, 1.94, 2.09], "Si28–H283": [3.91, 3.36, 2.73, 2.32, 2.12, 1.82, 1.69]}}}, "hydrogen's_vibrations_in_r²SCAN": {"moving_atoms_with_all_others_held": ["H283"], "harmonic_modes_per_cm": {"start": [908, 993, 2941], "top": ["1413i", 945, 1672], "end": [978, 1295, 2620]}, "zero_point_energy_to_add_eV": {"barrier": {"H": -0.138, "D": -0.098}, "reverse_barrier": {"H": -0.141, "D": -0.1}, "reaction_energy": {"H": 0.003, "D": 0.002}}}, "rates": {"about": "Estimates as (kT/h) exp(−barrier/kT), with any zero-point term above, and with no entropy or tunnelling. They are for atoms that already lie as at that end, so the supply of a reactant isn't in them. A barrier under 0.15 eV has none, nor has a path with no top between its ends, or an end that is held or that lies over a dip. The isotope ratio is from the harmonic partition functions of the modes above. An error of 0.1 eV is a factor of 18 at 125 °C, and of 6 at 400 °C.", "reverse at 125 °C": {"log10_per_second": {"HSE06": 6.6, "HISS": 4.7, "r²SCAN": 7.4}, "spread_in_decades": 2.7, "rate_over_that_with_D_for_every_moving_H": 3.4}, "reverse at 400 °C": {"log10_per_second": {"HSE06": 9.4, "HISS": 8.3, "r²SCAN": 9.9}, "spread_in_decades": 1.6, "rate_over_that_with_D_for_every_moving_H": 2.1}}, "electrons_in_HSE06": {"gap of 4H-SiC, eV": 3.13, "start": {"iao_charges": {"H283": 0.22, "C9": -0.99, "C14": -0.55, "Si25": 1.05}, "hirshfeld_spins": {"C14": 0.02, "C3": 0.02, "C133": 0.02, "C92": 0.01}}, "top": {"iao_charges": {"H283": 0.28, "C9": -0.81, "C14": -0.54, "Si25": 1.1}, "hirshfeld_spins": {"C9": 0.58}, "localised orbitals over the valence edge of 4H-SiC": [{"eV": 1.14, "spin": "down", "filling": 0.0, "largest_shares": {"C9": 0.49, "H283": 0.08}}]}, "end": {"iao_charges": {"H283": 0.18, "C9": -0.82, "C14": -0.45, "Si25": 1.06}, "hirshfeld_spins": {"C9": 0.61}, "localised orbitals over the valence edge of 4H-SiC": [{"eV": 1.76, "spin": "down", "filling": 0.0, "largest_shares": {"C9": 0.56}}]}}, "ends_in_HSE06": {"start": [{"atom": "H283", "bonds_angstrom": {"C9": 1.095}}, {"atom": "C9", "bonds_angstrom": {"H283": 1.095, "Si22": 1.859, "Si25": 1.861, "Si23": 1.867}, "bond_angles_degrees": [107.5, 107.6, 107.8, 109.1, 111.4, 113.2]}, {"atom": "C14", "bonds_angstrom": {"O271": 1.437, "Si18": 1.876, "Si25": 1.899, "Si28": 1.916}, "bond_angles_degrees": [101.8, 109.7, 110.2, 110.6, 111.4, 112.9]}, {"atom": "Si25", "bonds_angstrom": {"C9": 1.861, "C40": 1.872, "C13": 1.896, "C14": 1.899}, "bond_angles_degrees": [107.0, 109.1, 109.2, 109.4, 110.9, 111.1]}], "end": [{"atom": "H283", "bonds_angstrom": {"C14": 1.12, "Si28": 1.707}, "bond_angles_degrees": [109.3]}, {"atom": "C9", "bonds_angstrom": {"Si25": 1.84, "Si22": 1.844, "Si23": 1.85}, "bond_angles_degrees": [109.3, 114.2, 121.5]}, {"atom": "C14", "bonds_angstrom": {"H283": 1.12, "O271": 1.395, "Si18": 1.907, "Si25": 1.937}, "bond_angles_degrees": [79.6, 99.5, 103.5, 111.1, 121.5, 143.9]}, {"atom": "Si25", "bonds_angstrom": {"C9": 1.84, "C13": 1.845, "C40": 1.872, "C14": 1.937}, "bond_angles_degrees": [103.5, 106.4, 106.6, 108.4, 113.3, 117.8]}]}, "near_atoms_in_HSE06_angstrom": {"start": {"H283": [-0.8, -1.31, -0.93], "C9": [-0.83, -1.3, 0.16], "C14": [1.33, 0.88, 0.18], "Si25": [0.88, -0.87, 0.77], "O271": [1.51, 0.96, -1.24], "Si23": [-2.12, -0.06, 0.67], "Si28": [-0.01, 2.14, 0.73], "C10": [-1.7, 1.68, 0.09], "C40": [0.88, -0.83, 2.64], "O249": [-1.97, 0.19, -2.29], "Si196": [-1.73, 1.71, -1.78], "C13": [2.16, -2.14, 0.18], "O242": [1.78, -1.34, -2.48], "Si22": [-1.26, -3.01, 0.73], "O262": [-0.37, 2.44, -2.31], "C38": [-2.13, -0.08, 2.58], "Si214": [2.55, 0.07, -2.13], "C43": [0.02, 2.13, 2.61], "Si18": [3.01, 1.4, 0.82], "Si201": [1.75, -2.69, -1.55], "O258": [0.4, -3.66, -1.26], "Si195": [-3.37, -0.63, -2.01], "C6": [0.11, -4.14, 0.11], "C3": [4.21, 0.11, 0.1], "C37": [-1.26, -3.04, 2.62], "Si55": [0.44, -2.55, 3.27], "Si17": [3.84, -1.61, 0.77], "O255": [-2.92, -2.11, -2.37], "Si24": [1.78, -3.82, 0.88]}, "top, those over 0.1 Å from the start": {"H283": [0.0, 0.0, 0.0], "C9": [-0.79, -1.22, 0.31], "C14": [1.24, 0.83, 0.12], "Si25": [1.01, -0.99, 0.85]}, "end, those over 0.1 Å from the start": {"H283": [0.27, 0.84, 0.12], "C9": [-0.83, -1.29, 0.32], "C14": [1.38, 0.76, 0.07], "Si25": [0.93, -0.99, 0.76], "O271": [1.66, 0.96, -1.29], "Si28": [-0.16, 2.34, 0.82], "Si214": [2.64, 0.01, -2.19]}}, "other_routes_in_r²SCAN": ["Its top lies 0.14 eV over the given one's."], "run_times": ["r²SCAN relaxation in our DFT code (282 atoms): 48 s on 16 vCPUs (AMD EPYC).", "r²SCAN single point with a search for lower states in our DFT code, 4 runs (282 atoms): 100 to 509 s each on 16 vCPUs (AMD EPYC, Intel Xeon).", "sketches of the reaction's routes from a model of springs: 7 s on 2 vCPUs (AMD EPYC).", "searches for saddles and their ends with a learned potential, and not DFT (282 atoms): 21 s on one shared H100.", "r²SCAN single point in our DFT code, 4 runs (282 atoms): 68 to 153 s each on 16 vCPUs (AMD EPYC, Intel Xeon).", "r²SCAN relaxation of a reaction's end in our DFT code, 8 runs (282 atoms): 105 to 319 s each on 16 vCPUs (AMD EPYC, AMD EPYC 9755, Intel Xeon).", "r²SCAN elastic band in our DFT code, 2 runs (282 atoms): 1,982 to 3,546 s each on 16 vCPUs (AMD EPYC, Intel Xeon).", "HSE06 relaxation in our DFT code (282 atoms): 221 s on 16 vCPUs (AMD EPYC).", "HSE06 single point with a search for lower states in our DFT code (282 atoms): 29 s on one H200.", "HSE06 relaxation of a reaction's end in our DFT code, 2 runs (282 atoms): 691 to 872 s each on 16 vCPUs (AMD EPYC, Intel Xeon).", "HSE06 elastic band in our DFT code (282 atoms): 5,880 s on 32 vCPUs (Intel Xeon).", "HSE06 single point with a search for lower states in our DFT code, 3 runs (282 atoms): 34 to 43 s each on one H100.", "HISS single point with a search for lower states in our DFT code, 3 runs (282 atoms): 44 to 47 s each on one H100.", "HISS single point with a search for lower states in our DFT code (282 atoms): 53 s on one H200.", "r²SCAN displacements of hydrogen in our DFT code, 3 runs (282 atoms): 237 to 504 s each on 16 vCPUs (AMD EPYC, Intel Xeon)."]}